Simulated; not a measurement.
{"formula": "Cu2GeTe4", "space_group": "I-42m", "property": "relaxed structure and formation energy", "method": {"name": "r²SCAN+rVV10", "program": "dft"}, "notes": ["A learned potential took the relaxation's first steps, and DFT finished it. No distortion of lower symmetry was looked for, except any that an order of spins or orbitals brings, so the crystal may be unstable against one.", "The values with spin–orbit coupling rest on a further run, with no atom moved. All the others leave it out.", "The hull is built from a list of measured and predicted phases of these elements, in the same method. Most of those were relaxed by a learned potential and then loosely by DFT, which in a few left the potential's cell as it was.", "In our tests the cohesive energies of 22 transition metals missed by 0.4 eV per atom on average, and a compound carries its elements' errors in proportion.", "The states at the Fermi level are averaged over about 0.1 eV.", "The formation energy is relative to fcc Cu, diamond Ge and trigonal Te.", "Our list of phases has no other structure of this formula, so none was compared."], "values": {"formation_energy_eV_per_atom": -0.045, "energy_above_hull_meV_per_atom": 51, "cohesive_energy_eV_per_atom": 3.24, "band_gap_eV": 0.0, "states_at_fermi_level_per_eV_per_atom": 0.56, "unenhanced_sommerfeld_coefficient_mJ_per_K2_per_mol_of_atoms": 1.33, "density_g_per_cm3": 6.17, "volume_Å3_per_atom": 27.29, "magnetic_order": "none", "formation_energy_with_spin_orbit_eV_per_atom": -0.047, "band_gap_with_spin_orbit_eV": 0.0, "states_at_fermi_level_with_spin_orbit_per_eV_per_atom": 0.47, "dimensions_of_bonding": 3, "is_polar": false, "nearest_neighbours_Å": {"Cu–Te": 2.52, "Ge–Te": 2.62}, "neighbours": {"Cu": "4 Te at 2.52 Å [CuTe₄ tetrahedron]", "Ge": "4 Te at 2.62 Å [GeTe₄ tetrahedron, angles 106 to 118°]", "Te": "2 Cu at 2.52 Å and 1 Ge at 2.62 Å"}, "lowest_mixture_of_other_formulas": [{"formula": "Cu3GeTe4", "space_group": "I-42m", "share_of_atoms": 0.762, "formation_energy_eV_per_atom": -0.117, "structure_is_by_analogy": true}, {"formula": "Te", "share_of_atoms": 0.143}, {"formula": "GeTe", "space_group": "R-3m", "share_of_atoms": 0.095, "formation_energy_eV_per_atom": -0.069, "structure_is_from": "Alexandria"}], "energy_above_that_mixture_meV_per_atom": 51}, "structure": {"cell": {"a": 5.877, "c": 11.064}, "sites": [["Cu", "4d", 0, 0.5, 0.25], ["Ge", "2a", 0, 0, 0], ["Te", "8i", 0.2304, 0.2304, 0.3774]], "relaxed_in": "r²SCAN+rVV10", "before_relaxation": {"source": "a calculated one from the Alexandria database", "space_group": "I-42m", "cell": {"a": 5.977, "c": 11.168}, "sites": [["Cu", "4d", 0, 0.5, 0.25], ["Ge", "2a", 0, 0, 0], ["Te", "8i", 0.2304, 0.2304, 0.3771]]}}, "notes_on_the_results": {"notes": ["Through its 4 Te, Cu shares corners with 4 Cu (Cu–Te–Cu 111°) and 4 Ge. Through its 4 Te, Ge shares corners with 8 Cu.", "No lower state came from starting with parallel or opposed spins. The first, coarse run had moments, which died in the relaxation."], "on_the_method": {"known_error": "On compounds with a large volume per atom in our tests, it missed measured formation enthalpies by 0.06 eV per atom and volumes by 1.7% on average. Its competing phases and elements may have used any of our builds. Put on one zero, their energies agreed within 0.13 meV per atom in nine of ten, but about one magnetic run in fifty ended in another state."}}, "run_times": {"relaxation_and_ground_state": ["The learned potential PET-MAD, first guess at the structure, which DFT may not use (7 atoms): 23 s on 4 vCPUs (AMD EPYC).", "r²SCAN+rVV10 single point, 8 runs (7 atoms): from 11 s (6×6×6 k-mesh, light settings) to 21 s (200 k-points, spin-polarised, light settings) on 4 vCPUs (AMD EPYC), summing to 2.2 min.", "r²SCAN+rVV10 single point, 4 runs (14 atoms, spin-polarised, light settings): from 9 s (100 k-points) to 13 s (108 k-points) on 16 vCPUs (AMD EPYC), summing to 43 s.", "r²SCAN+rVV10 relaxation, 3 runs (7 atoms, 5 steps): from 13 s to 16 s (both of those: 200 k-points, spin-polarised) on 16 vCPUs (AMD EPYC), summing to 43 s.", "r²SCAN+rVV10 single point with band energies (7 atoms, 245 k-points, bands at 105 k-points): 14 s on 16 vCPUs (AMD EPYC).", "r²SCAN+rVV10 single point with density of states (7 atoms, 5×5×5 k-mesh, 10×10×10 k-mesh for the density of states): 24 s on 4 vCPUs (AMD EPYC).", "r²SCAN+rVV10+SOC single point with density of states (7 atoms, 5×5×5 k-mesh, 10×10×10 k-mesh for the density of states): 23 s on 16 vCPUs (AMD EPYC).", "Together these used 45 vCPU-minutes."]}}